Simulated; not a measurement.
{"material": "Ba₀.₅Ca₀.₅SnO₃/KTaO₃ on DyScO₃(001)", "family": "junctions of perovskite oxides", "design": {"substrate": "DyScO3", "face": "001", "first": "Ba0.5Ca0.5SnO3", "second": "KTaO3"}, "junction": "Ba₀.₅Ca₀.₅SnO₃/KTaO₃ on DyScO₃(001)", "structure": "perovskite", "substrate": "DyScO₃", "face": "(001)", "method": {"program": "dft", "version": "0.2.0 for most permittivities and relaxations of superlattices", "settings": "PAW at 520 eV. Each layer is relaxed in r²SCAN as a strained bulk crystal. Its band edges are those of a dielectric-dependent hybrid, which is PBE0 with its share of exact exchange set once to the inverse of the layer's electronic permittivity in r²SCAN. r²SCAN adds the shifts from a finer k-mesh and from spin–orbit coupling. The potentials at the atoms of an r²SCAN superlattice line up the two layers, whose middles are held while the interfaces relax, and the barriers are the mean of its two interfaces'."}, "check_against_measurements": {"summary": "The barrier for holes was compared with five measured junctions (Schafranek et al., 2011; Treske et al., 2015; Baniecki et al., 2017; Kim et al., 2019; Hoffmann et al., 2026), which are too few for a verdict. Two of the five are photoemission values that their authors think 0.3 and 0.4 eV too small, and two more junctions were left out since laboratories disagree. Its mean error was 0.58 eV in a value, more than the measured values' mean size of 0.34 eV, and 0.43 eV in a change between two junctions, which beats predicting no change (0.73 eV) only through one of the five. Two barriers calculated as 1.1 eV were measured as 0.16 and 0.30 eV, and one calculated as −0.54 eV as 0.15 eV. HSE06, which hadn't been chosen beforehand, did better on the same five, with 0.37 eV in a value and 0.16 eV in a change. The barrier for electrons did worse than predicting no change, with a mean error of 1.2 eV on six junctions, whose values were derived from valence offsets and gaps, or from tunnelling fits that their authors call underestimates (Kim et al., 2017 and 2019; Cho et al., 2021). Alloys and the gaps are unchecked.", "properties": {"barrier for holes": {"bar": "missed, with too few cases, an error in a change of 0.43 eV, against a bar of 0.35 and 0.73 for predicting no change, and an error in a value of 0.58 eV, against a bar of 0.17", "least_change_taken_as_resolved": "0.75 eV"}}, "failed": {"barrier for electrons": "an error in a change of 0.83 eV, against a bar of 0.13 and 0.27 for predicting no change"}}, "warnings": "An alloy is one small ordered cell, the interfaces are undoped, and the atoms don't vibrate. Whether a layer could be grown, or would relax its strain, separate or take another structure, is untested. Each bulk layer keeps a centre of inversion, so a ferroelectric is calculated unpolarised. The superlattice's free planes can polarise. In five junctions with a titanate, barring their moves in the plane changed the r²SCAN line-up by up to 0.05 eV. Relaxed in the DFT code's r²SCAN, eleven alloys' lattice constants lay from 0.1% below to 0.8% above the interpolated ones, so an alloy's strains can be out by that much. Two B cations in equal amounts are in rock-salt order, whose gap may be far from a random alloy's. The layers share an AO plane at one interface and a BO₂ plane at the other, and the barriers are the mean of the two. Those planes leave no charge even where the cations' valences differ, so any electron gas is left out.", "definitions": "The barrier for electrons is the second layer's conduction edge less the first's, and that for holes is the first's valence edge less the second's. Of the four methods, the last is the result, and the only one that the check against measurements speaks of. The substrate only sets the lattice in the plane. Strain is positive under tension, against a lattice that in an alloy is interpolated linearly between calculated ones.", "barriers_from_the_first_layer_into_the_second_eV": {"r²SCAN": {"electrons": -0.092, "holes": -0.068}, "HSE06": {"electrons": 0.044, "holes": -0.174}, "dielectric-dependent hybrid": {"electrons": -0.044, "holes": -0.413}, "that hybrid with spin–orbit coupling": {"electrons": -0.194, "holes": -0.408}}, "calculated_alignment": "straddling (type I)", "layers": [{"material": "Ba₀.₅Ca₀.₅SnO₃", "is_an_ordered_model_of_an_alloy": true, "strains_along_the_cell_vectors_in_the_plane_percent": [-2.62, -2.62], "principal_strains_in_the_plane_percent": [-2.62, -2.62], "strain_along_the_growth_percent": 3.34, "mean_bonds_A": {"Sn–O": 2.053}, "mean_B_O_B_angles_degrees": {"in the plane": 154.9, "across the plane": 160.2}, "electronic_permittivity_r2scan": 4.09, "share_of_exact_exchange": 0.245, "orbitals_of_the_edges_r2scan": {"valence": {"O 2p": 0.977, "Ba 5p": 0.019}, "conduction": {"O 2s": 0.244, "O 2p": 0.188, "Sn 5s": 0.466, "Ba 5s": 0.006, "Ba 6s": 0.05, "Ca 4s": 0.041}}, "gap_eV": {"r²SCAN": 2.822, "HSE06": 3.75, "dielectric-dependent hybrid": 4.427, "that hybrid with spin–orbit coupling": 4.426}, "structure_before_relaxing_A": {"symbols": ["O", "O", "O", "O", "O", "O", "O", "O", "O", "O", "O", "O", "Sn", "Sn", "Sn", "Sn", "Ba", "Ca", "Ba", "Ca"], "cell": [[5.567, 0.0, 0.0], [0.0, 5.567, 0.0], [0.0, 0.0, 8.216028]], "positions": [[1.252575, 1.530925, -0.205377], [4.036075, 1.252575, 0.205377], [1.530925, 4.314425, -0.205377], [4.314425, 4.036075, 0.205377], [0.278382, 0.0, 2.054007], [2.505118, 2.7835, 2.054007], [1.252575, 1.530925, 4.313391], [4.036075, 1.252575, 3.902637], [1.530925, 4.314425, 4.313391], [4.314425, 4.036075, 3.902637], [-0.278382, 0.0, 6.162021], [3.061882, 2.7835, 6.162021], [0.0, 0.0, 0.0], [2.7835, 2.7835, 0.0], [0.0, 0.0, 4.108014], [2.7835, 2.7835, 4.108014], [2.7835, 0.0, 2.054007], [0.0, 2.7835, 2.054007], [2.7835, 0.0, 6.162021], [0.0, 2.7835, 6.162021]]}, "structure_after_relaxing_A": {"symbols": ["O", "O", "O", "O", "O", "O", "O", "O", "O", "O", "O", "O", "Sn", "Sn", "Sn", "Sn", "Ba", "Ca", "Ba", "Ca"], "cell": [[5.567, 0.0, 0.0], [0.0, 5.567, 0.0], [0.0, 0.0, 8.356037]], "positions": [[1.101374, 1.682149, 7.991634], [3.942667, 1.159156, -1e-06], [1.624333, 4.407844, 8.356039], [4.465626, 3.884851, 0.364403], [0.143643, 0.334741, 2.089009], [2.448776, 2.639949, 2.089009], [1.101374, 1.682149, 4.542422], [3.942667, 1.159156, 4.17802], [1.624333, 4.407844, 4.178017], [4.465626, 3.884851, 3.813615], [5.423357, -0.334741, 6.267028], [3.118224, 2.927051, 6.267028], [0.0, -0.0, 0.0], [2.7835, 2.7835, 0.0], [0.0, -0.0, 4.178019], [2.7835, 2.7835, 4.178019], [2.857367, -0.073807, 2.089009], [0.080478, 2.703155, 2.089009], [2.709633, 0.073807, 6.267028], [-0.080478, 2.863845, 6.267028]]}}, {"material": "KTaO₃", "is_an_ordered_model_of_an_alloy": false, "strains_along_the_cell_vectors_in_the_plane_percent": [-1.35, -1.35], "principal_strains_in_the_plane_percent": [-1.35, -1.35], "strain_along_the_growth_percent": 0.5, "mean_bonds_A": {"Ta–O": 1.98}, "mean_B_O_B_angles_degrees": {"in the plane": 179.9, "across the plane": 180.0}, "electronic_permittivity_r2scan": 4.88, "share_of_exact_exchange": 0.205, "orbitals_of_the_edges_r2scan": {"valence": {"O 2p": 1.0}, "conduction": {"Ta 5d": 1.0}}, "gap_eV": {"r²SCAN": 2.662, "HSE06": 3.62, "dielectric-dependent hybrid": 3.97, "that hybrid with spin–orbit coupling": 3.824}, "structure_before_relaxing_A": {"symbols": ["O", "O", "O", "O", "O", "O", "O", "O", "O", "O", "O", "O", "Ta", "Ta", "Ta", "Ta", "K", "K", "K", "K"], "cell": [[5.567, 0.0, 0.0], [0.0, 5.567, 0.0], [0.0, 0.0, 8.045188]], "positions": [[1.252575, 1.530925, -0.20114], [4.036075, 1.252575, 0.20114], [1.530925, 4.314425, -0.20114], [4.314425, 4.036075, 0.20114], [0.278336, 0.0, 2.011297], [2.505164, 2.7835, 2.011297], [1.252575, 1.530925, 4.223734], [4.036075, 1.252575, 3.821454], [1.530925, 4.314425, 4.223734], [4.314425, 4.036075, 3.821454], [-0.278336, 0.0, 6.033891], [3.061836, 2.7835, 6.033891], [0.0, 0.0, 0.0], [2.7835, 2.7835, 0.0], [0.0, 0.0, 4.022594], [2.7835, 2.7835, 4.022594], [2.7835, 0.0, 2.011297], [0.0, 2.7835, 2.011297], [2.7835, 0.0, 6.033891], [0.0, 2.7835, 6.033891]]}, "structure_after_relaxing_A": {"symbols": ["O", "O", "O", "O", "O", "O", "O", "O", "O", "O", "O", "O", "Ta", "Ta", "Ta", "Ta", "K", "K", "K", "K"], "cell": [[5.567, 0.0, 0.0], [0.0, 5.567, 0.0], [0.0, 0.0, 8.019799]], "positions": [[1.390608, 1.39288, 8.0192], [4.174108, 1.39062, 0.000599], [1.392892, 4.17638, 8.0192], [4.176392, 4.17412, 0.000599], [0.000691, 0.000161, 2.00495], [2.782809, 2.783661, 2.00495], [1.390608, 1.39288, 4.010499], [4.174108, 1.39062, 4.0093], [1.392892, 4.17638, 4.010499], [4.176392, 4.17412, 4.0093], [5.566309, -0.000161, 6.014849], [2.784191, 2.783339, 6.014849], [0.0, -0.0, 0.0], [2.7835, 2.7835, 0.0], [0.0, -0.0, 4.009899], [2.7835, 2.7835, 4.009899], [2.783471, -7e-06, 2.00495], [2.9e-05, 2.783493, 2.00495], [2.783529, 7e-06, 6.014849], [-2.9e-05, 2.783507, 6.014849]]}}], "superlattice": {"thicknesses_A": {"Ba₀.₅Ca₀.₅SnO₃": 23.0, "KTaO₃": 26.1}, "atoms_held": [1, 3, 6, 8, 11, 14, 17, 20, 23, 26, 29, 31, 34, 36, 39, 42, 45, 48, 51, 53, 56, 59, 63, 66, 70, 73, 76, 79, 82, 85, 89, 92, 95, 98, 102, 105, 108, 111, 115, 118], "structure_before_relaxing_A": {"symbols": ["O", "O", "O", "O", "O", "O", "O", "O", "O", "O", "O", "O", "O", "O", "O", "O", "O", "O", "O", "O", "O", "O", "O", "O", "O", "O", "O", "O", "O", "O", "O", "O", "O", "Sn", "Sn", "Sn", "Sn", "Sn", "Sn", "Sn", "Sn", "Sn", "Sn", "Sn", "Ba", "Ba", "Ba", "Ca", "Ca", "Ca", "Ba", "Ba", "Ca", "Ca", "Ca", "O", "O", "O", "O", "O", "O", "O", "O", "O", "O", "O", "O", "O", "O", "O", "O", "O", "O", "O", "O", "O", "O", "O", "O", "O", "O", "O", "O", "O", "O", "O", "O", "O", "O", "O", "O", "O", "O", "O", "Ta", "Ta", "Ta", "Ta", "Ta", "Ta", "Ta", "Ta", "Ta", "Ta", "Ta", "Ta", "Ta", "K", "K", "K", "K", "K", "K", "K", "K", "K", "K", "K", "K", "K"], "cell": [[5.567, 0.0, 0.0], [0.0, 5.567, 0.0], [0.0, 0.0, 49.043449]], "positions": [[1.101374, 1.682149, 48.679045], [1.101374, 1.682149, 7.991634], [1.101374, 1.682149, 16.347671], [3.942667, 1.159156, 8.356036], [3.942667, 1.159156, 16.712073], [1.624333, 4.407844, 2e-06], [1.624333, 4.407844, 8.356039], [1.624333, 4.407844, 16.712076], [4.465626, 3.884851, 8.72044], [4.465626, 3.884851, 17.076477], [0.143643, 0.334741, 2.089009], [0.143643, 0.334741, 10.445046], [0.143643, 0.334741, 18.801083], [2.448776, 2.639949, 2.089009], [2.448776, 2.639949, 10.445046], [2.448776, 2.639949, 18.801083], [1.101374, 1.682149, 4.542422], [1.101374, 1.682149, 12.898459], [1.101374, 1.682149, 21.254496], [3.942667, 1.159156, 4.17802], [3.942667, 1.159156, 12.534057], [3.942667, 1.159156, 20.890094], [1.624333, 4.407844, 4.178017], [1.624333, 4.407844, 12.534054], [1.624333, 4.407844, 20.890091], [4.465626, 3.884851, 3.813615], [4.465626, 3.884851, 12.169652], [4.465626, 3.884851, 20.525689], [5.423357, 5.232259, 6.267028], [5.423357, 5.232259, 14.623065], [3.118224, 2.927051, 6.267028], [3.118224, 2.927051, 14.623065], [3.118224, 2.927051, 22.979102], [-0.0, 0.0, -0.0], [-0.0, 0.0, 8.356037], [-0.0, 0.0, 16.712074], [2.7835, 2.7835, 8.356037], [2.7835, 2.7835, 16.712074], [-0.0, 0.0, 4.178019], [-0.0, 0.0, 12.534056], [-0.0, 0.0, 20.890093], [2.7835, 2.7835, 4.178019], [2.7835, 2.7835, 12.534056], [2.7835, 2.7835, 20.890093], [2.857367, 5.493193, 2.089009], [2.857367, 5.493193, 10.445046], [2.857367, 5.493193, 18.801083], [0.080478, 2.703155, 2.089009], [0.080478, 2.703155, 10.445046], [0.080478, 2.703155, 18.801083], [2.709633, 0.073807, 6.267028], [2.709633, 0.073807, 14.623065], [5.486522, 2.863845, 6.267028], [5.486522, 2.863845, 14.623065], [5.486522, 2.863845, 22.979102], [1.390608, 1.39288, 24.983453], [1.390608, 1.39288, 33.003252], [1.390608, 1.39288, 41.023051], [4.174108, 1.39062, 24.984651], [4.174108, 1.39062, 33.00445], [4.174108, 1.39062, 41.024249], [4.174108, 1.39062, 0.000599], [1.392892, 4.17638, 24.983453], [1.392892, 4.17638, 33.003252], [1.392892, 4.17638, 41.023051], [4.176392, 4.17412, 24.984651], [4.176392, 4.17412, 33.00445], [4.176392, 4.17412, 41.024249], [4.176392, 4.17412, 0.000599], [0.000691, 0.000161, 26.989002], [0.000691, 0.000161, 35.008801], [0.000691, 0.000161, 43.0286], [2.782809, 2.783661, 26.989002], [2.782809, 2.783661, 35.008801], [2.782809, 2.783661, 43.0286], [1.390608, 1.39288, 28.994551], [1.390608, 1.39288, 37.01435], [1.390608, 1.39288, 45.034149], [4.174108, 1.39062, 28.993352], [4.174108, 1.39062, 37.013151], [4.174108, 1.39062, 45.03295], [1.392892, 4.17638, 28.994551], [1.392892, 4.17638, 37.01435], [1.392892, 4.17638, 45.034149], [4.176392, 4.17412, 28.993352], [4.176392, 4.17412, 37.013151], [4.176392, 4.17412, 45.03295], [5.566309, 5.566839, 22.979102], [5.566309, 5.566839, 30.998901], [5.566309, 5.566839, 39.0187], [5.566309, 5.566839, 47.038499], [2.784191, 2.783339, 30.998901], [2.784191, 2.783339, 39.0187], [2.784191, 2.783339, 47.038499], [0.0, 0.0, 24.984052], [0.0, 0.0, 33.003851], [0.0, 0.0, 41.02365], [2.7835, 2.7835, 24.984052], [2.7835, 2.7835, 33.003851], [2.7835, 2.7835, 41.02365], [2.7835, 2.7835, 0.0], [0.0, 0.0, 28.993951], [0.0, 0.0, 37.01375], [0.0, 0.0, 45.033549], [2.7835, 2.7835, 28.993951], [2.7835, 2.7835, 37.01375], [2.7835, 2.7835, 45.033549], [2.783471, 5.566993, 26.989002], [2.783471, 5.566993, 35.008801], [2.783471, 5.566993, 43.0286], [2.9e-05, 2.783493, 26.989002], [2.9e-05, 2.783493, 35.008801], [2.9e-05, 2.783493, 43.0286], [2.783529, 7e-06, 22.979102], [2.783529, 7e-06, 30.998901], [2.783529, 7e-06, 39.0187], [2.783529, 7e-06, 47.038499], [5.566971, 2.783507, 30.998901], [5.566971, 2.783507, 39.0187], [5.566971, 2.783507, 47.038499]]}, "structure_after_relaxing_A": {"symbols": ["O", "O", "O", "O", "O", "O", "O", "O", "O", "O", "O", "O", "O", "O", "O", "O", "O", "O", "O", "O", "O", "O", "O", "O", "O", "O", "O", "O", "O", "O", "O", "O", "O", "Sn", "Sn", "Sn", "Sn", "Sn", "Sn", "Sn", "Sn", "Sn", "Sn", "Sn", "Ba", "Ba", "Ba", "Ca", "Ca", "Ca", "Ba", "Ba", "Ca", "Ca", "Ca", "O", "O", "O", "O", "O", "O", "O", "O", "O", "O", "O", "O", "O", "O", "O", "O", "O", "O", "O", "O", "O", "O", "O", "O", "O", "O", "O", "O", "O", "O", "O", "O", "O", "O", "O", "O", "O", "O", "O", "Ta", "Ta", "Ta", "Ta", "Ta", "Ta", "Ta", "Ta", "Ta", "Ta", "Ta", "Ta", "Ta", "K", "K", "K", "K", "K", "K", "K", "K", "K", "K", "K", "K", "K"], "cell": [[5.567, 0.0, 0.0], [0.0, 5.567, 0.0], [0.0, 0.0, 49.043449]], "positions": [[1.296558, 1.535642, 49.035459], [1.101374, 1.682149, 7.991634], [1.095119, 1.688415, 16.355658], [3.942667, 1.159156, 8.356036], [3.927795, 1.149452, 16.727448], [1.536848, 4.261797, 0.066399], [1.624333, 4.407844, 8.356039], [1.634117, 4.422795, 16.727776], [4.465626, 3.884851, 8.72044], [4.469222, 3.881325, 17.097023], [0.108478, 0.286668, 2.113544], [0.143643, 0.334741, 10.445046], [0.1287, 0.326963, 18.815739], [2.544176, 2.6811, 2.077078], [2.448776, 2.639949, 10.445046], [2.456968, 2.654312, 18.815688], [1.101885, 1.686012, 4.500895], [1.101374, 1.682149, 12.898459], [1.060844, 1.722402, 21.201442], [3.93404, 1.143349, 4.183829], [3.942667, 1.159156, 12.534057], [3.947545, 1.18828, 20.940478], [1.640856, 4.412676, 4.167561], [1.624333, 4.407844, 12.534054], [1.595689, 4.403363, 20.93887], [4.491973, 3.859349, 3.83377], [4.465626, 3.884851, 12.169652], [4.469005, 3.881325, 20.63825], [5.430218, 5.232506, 6.266963], [5.423357, 5.232259, 14.623065], [3.116229, 2.924632, 6.267742], [3.118224, 2.927051, 14.623065], [3.00582, 2.898413, 23.00685], [0.004303, -0.011772, 0.021704], [0.0, 0.0, 8.356037], [-0.003587, 0.001288, 16.722253], [2.7835, 2.7835, 8.356037], [2.782242, 2.787103, 16.722242], [-0.002458, -0.011484, 4.18413], [0.0, 0.0, 12.534056], [0.000338, 0.025588, 20.907069], [2.797656, 2.786841, 4.179785], [2.7835, 2.7835, 12.534056], [2.757376, 2.783051, 20.907067], [2.83329, 5.523435, 2.08352], [2.857367, 5.493193, 10.445046], [2.852979, 5.497727, 18.845214], [0.095164, 2.686544, 2.073726], [0.080478, 2.703155, 10.445046], [0.076037, 2.707428, 18.853139], [2.707935, 0.074029, 6.269433], [2.709633, 0.073807, 14.623065], [5.48852, 2.859337, 6.254989], [5.486522, 2.863845, 14.623065], [5.445164, 2.90313, 22.817345], [1.276586, 1.507554, 24.777291], [1.390608, 1.39288, 33.003252], [1.392074, 1.394285, 41.016479], [4.115792, 1.337834, 24.961875], [4.174108, 1.39062, 33.00445], [4.172655, 1.394148, 41.022961], [4.052839, 1.308119, 0.066412], [1.447347, 4.236342, 24.9631], [1.392892, 4.17638, 33.003252], [1.392238, 4.174673, 41.022457], [4.251918, 4.099163, 25.068949], [4.176392, 4.17412, 33.00445], [4.172624, 4.174722, 41.029293], [4.324983, 3.978143, 0.332414], [0.044992, 0.03918, 26.971212], [0.000691, 0.000161, 35.008801], [0.008021, 0.011422, 43.024494], [2.745157, 2.73873, 26.971283], [2.782809, 2.783661, 35.008801], [2.771222, 2.774913, 43.030815], [1.39741, 1.386467, 29.010088], [1.390608, 1.39288, 37.01435], [1.395671, 1.396835, 45.06876], [4.180023, 1.391771, 28.982804], [4.174108, 1.39062, 37.013151], [4.172293, 1.401618, 45.030412], [1.392171, 4.170938, 28.9828], [1.392892, 4.17638, 37.01435], [1.390556, 4.172616, 45.029955], [4.175302, 4.175599, 28.95244], [4.176392, 4.17412, 37.013151], [4.165742, 4.178516, 44.996079], [5.452789, 5.343525, 23.006734], [5.561791, 5.559508, 30.991533], [5.566309, 5.566839, 39.0187], [5.517025, 5.518851, 47.005076], [2.791529, 2.788604, 30.991719], [2.784191, 2.783339, 39.0187], [2.836307, 2.838252, 47.067855], [-0.026589, 0.010205, 24.952729], [0.0, 0.0, 33.003851], [-0.000219, 0.001765, 41.038442], [2.772594, 2.809782, 24.95274], [2.7835, 2.7835, 33.003851], [2.78199, 2.783908, 41.010987], [2.777372, 2.76469, -0.014741], [0.004342, 0.001392, 28.982295], [0.0, 0.0, 37.01375], [-0.006617, 0.001287, 45.063322], [2.782272, 2.779245, 28.982323], [2.7835, 2.7835, 37.01375], [2.784056, 2.792107, 45.005895], [2.787936, 5.562828, 26.9848], [2.783471, 5.566993, 35.008801], [2.781027, 5.570385, 43.027216], [-0.000513, 2.784074, 26.986661], [2.9e-05, 2.783493, 35.008801], [-0.001282, 2.785405, 43.028142], [2.727378, 0.055766, 22.955107], [2.785295, -0.001669, 30.994407], [2.783529, 7e-06, 39.0187], [2.766308, 0.015848, 47.026322], [5.567305, 2.783364, 30.994215], [5.566971, 2.783507, 39.0187], [5.56724, 2.782198, 47.045477]]}}, "run_times": ["r²SCAN relaxation of a strained layer in the DFT code, 4 runs (20 atoms): 28 to 94 s each on 16 vCPUs (Intel Xeon).", "r²SCAN bands and permittivity of a strained layer in the DFT code, 2 runs (20 atoms): 91 to 137 s each on 16 vCPUs (Intel Xeon).", "r²SCAN, HSE06, dielectric-dependent hybrid and spin–orbit levels of a strained layer in the DFT code, 2 runs (20 atoms): 88 to 234 s each on 16 vCPUs (AMD EPYC, Intel Xeon).", "r²SCAN relaxation of the superlattice (120 atoms): 754 s on 16 vCPUs (Intel Xeon)."]}